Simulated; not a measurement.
{"formula": "C15H19CuN3O2", "space_group": "P-1", "property": "band gap", "method": {"name": "HSE06, without phonons or spin–orbit coupling", "program": "dft", "known_error": "In our tests on nine magnetic oxides of copper, HSE06's gap was always wider than the measured one, by 1.4 eV on average."}, "notes": ["Excitations within a partly filled d shell can absorb light far below this gap.", "Coordinates of k are in the reciprocal axes of the conventional cell.", "The remaining notes are on the crystal's structure and ground state.", "r²SCAN binds monovalent Cu in oxides too weakly against divalent Cu and the metal, by about 0.1 eV for each Cu atom in our test against measurement. So it makes Cu₂O unstable against CuO and Cu, though the real one is stable.", "r²SCAN+rVV10 can choose the wrong magnetic order, or give one to a crystal that really has none."], "values": {"band_gap_eV": 2.79, "gap_type": "indirect", "valence_top_at": "zone-boundary point k = (0, 0.5, −0.5)", "conduction_bottom_at": "zone-boundary point k = (−0.5, 0.5, 0.5)", "least_direct_gap_eV": 2.83, "least_direct_gap_at": "zone-boundary point k = (−0.5, 0.5, 0.5)", "sizes_of_the_largest_moments_within_atomic_spheres_μB": {"Cu": 0.66}}, "structure": {"cell": {"a": 7.541, "b": 9.36, "c": 10.299, "alpha": 91.84, "beta": 108.12, "gamma": 100.06}, "sites": [["N", "2i", 0.0934, 0.2846, 0.425], ["N", "2i", 0.232, 0.4998, 0.6101], ["N", "2i", 0.2341, 0.3884, 0.2414], ["H", "2i", 0.0324, 0.913, 0.7013], ["H", "2i", 0.0614, 0.7234, 0.9836], ["H", "2i", 0.0716, 0.9093, 0.957], ["H", "2i", 0.0572, 0.6681, 0.2329], ["H", "2i", 0.1065, 0.4999, 0.8184], ["H", "2i", 0.1298, 0.758, 0.759], ["H", "2i", 0.1159, 0.1856, -0.0072], ["H", "2i", 0.1554, 0.8491, 0.3754], ["H", "2i", 0.1334, 0.9409, 0.5214], ["H", "2i", 0.1885, 0.3342, 0.8434], ["H", "2i", 0.2314, 0.0263, 0.2262], ["H", "2i", 0.2713, 0.8029, 0.5412], ["H", "2i", 0.2795, 0.4088, 0.0554], ["H", "2i", 0.3672, 0.1633, 0.3625], ["H", "2i", 0.3645, -0.0185, 0.7782], ["H", "2i", 0.3904, 0.6142, 0.9722], ["H", "2i", 0.3999, 0.1721, 0.2012], ["H", "2i", 0.4205, 0.0972, 0.5789], ["H", "2i", 0.4562, 0.1264, 1.0043], ["Cu", "2i", 0.2709, 0.4596, 0.4296], ["C", "2i", 0.0032, 0.2048, 0.2921], ["C", "2i", 0.0249, 0.2775, 0.5262], ["C", "2i", 0.025, 0.1955, 0.0556], ["C", "2i", 0.0849, 0.3885, 0.7737], ["C", "2i", 0.1146, 0.3903, 0.6378], ["C", "2i", 0.142, 0.836, 0.4766], ["C", "2i", 0.1393, 0.2333, 0.207], ["C", "2i", 0.3, 0.4606, 0.1569], ["C", "2i", 0.2937, 0.1422, 0.2522], ["C", "2i", 0.3967, 0.6102, 0.1827], ["C", "2i", 0.4333, 0.678, 0.071], ["C", "2i", 0.4286, 0.0962, 0.7893], ["C", "2i", 0.454, 0.6917, 0.3141], ["C", "2i", 0.4601, 0.1598, 0.6774], ["C", "2i", 0.4808, 0.1772, 0.9167], ["O", "2i", 0.3226, 0.6057, 0.6992], ["O", "2i", 0.434, 0.6384, 0.4254]], "relaxed_in": "r²SCAN+rVV10", "starting_structure": "a measured one from the Crystallography Open Database"}, "ground_state": {"method": "r²SCAN+rVV10", "program": "dft", "energy_above_hull_meV_per_atom": 210, "band_gap_eV": 1.31, "magnetic_order": "antiferromagnetic"}, "notes_on_the_results": {"notes": ["The remaining notes are on the crystal's structure and ground state.", "Its volume ends 6% smaller than in the measured structure from which it began. The calculation leaves out thermal and zero-point expansion."]}, "run_times": {"this_property": ["HSE06 single point with band energies (80 atoms, 12 k-points, bands at 6 k-points, spin-polarised): 1.8 min on 32 vCPUs (Intel Xeon)."]}}